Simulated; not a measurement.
{"formula": "Ga7AlAs8", "space_group": "F-43m", "property": "orbital make-up of the electronic states", "method": {"name": "r²SCAN, with Löwdin's projections of the states", "program": "our DFT code", "known_error": "In our tests on 61 crystals, our DFT code and VASP agreed within 0.05 eV on a centre and 1 point on a share nine times in ten, but another choice of orbitals often changes a share by 10 to 60% of itself, and typically moves a centre by 0.1 eV, or by 0.3 for an early metal's d and 0.7 for a metal's p."}, "notes": ["Our DFT code projects the states on free atoms' orbitals, made orthogonal by Löwdin's method, and our own script averages over energy, so counts and shares are approximate.", "A shell's centre is the mean energy of the middle 80% of its filled states, over all its element's atoms, and its marks are the means around their 10% and 90% points. Its count includes its share of the bonds, so a formally empty shell has one too.", "Energies are from the valence-band top, and states are counted down to −17 eV. A shell may have gaps between its marks, so its centre is a mean and needn't be a level. Weight in a distant band can pull a mark far out, and the centre too.", "The shares of the highest filled and the lowest empty state are means over any states that are degenerate with them. Those within 0.3 eV can differ, since a flatter band nearby can outweigh that state.", "The rest of the states lies in shells that aren't named, such as most elements' outer s, or in no orbital, as between the atoms."], "caution": "Some of these results are doubtful; see the notes after them.", "structure": {"cell": {"a": 11.337}, "sites": [["Ga", "4a", 0, 0, 0], ["Ga", "24g", 0.0002, 0.25, 0.25], ["Al", "4b", 0.5, 0.5, 0.5], ["As", "16e", 0.3751, 0.3751, 0.3751], ["As", "16e", 0.875, 0.875, 0.875]], "relaxed_in": "r²SCAN", "starting_structure": "an ordered model of a disordered alloy, made by putting other elements into a structure from the Materials Project or the Crystallography Open Database and relaxing it with the learned potential PET-OMat"}, "values": {"filled_shells": {"Ga 4s": {"electrons_per_atom": 1.1, "centre_eV": -6.93, "lower_mark_eV": -11.8, "upper_mark_eV": -3.7}, "Ga 4p": {"electrons_per_atom": 1.8, "centre_eV": null, "lower_mark_eV": null, "upper_mark_eV": -1.3}, "Al 3p": {"electrons_per_atom": 1.7, "centre_eV": null, "lower_mark_eV": null, "upper_mark_eV": -1.4}, "As 4s": {"electrons_per_atom": 1.4, "centre_eV": -10.97, "lower_mark_eV": -12.5, "upper_mark_eV": -6.8}, "As 4p": {"electrons_per_atom": 3.7, "centre_eV": -2.98, "lower_mark_eV": -6.3, "upper_mark_eV": -1.0}}, "shares_within_0.3_eV_of_the_valence_band_top_percent": {"As 4p": 83, "Ga 4p": 14, "Al 3p": 1, "the rest": 2}, "shares_within_0.3_eV_of_the_conduction_band_bottom_percent": {"Ga 4s": 46, "As 4s": 31, "Ga 4p": 11, "As 4p": 8, "Al 3p": 2, "the rest": 3}, "shares_of_the_highest_filled_state_percent": {"As 4p": 86, "Ga 4p": 11, "the rest": 2}, "shares_of_the_lowest_empty_state_percent": {"Ga 4s": 56, "As 4s": 38, "Ga 4p": 2, "As 4p": 1, "the rest": 2}}, "ground_state": {"method": "r²SCAN", "program": "our DFT code", "energy_above_hull_meV_per_atom": 1, "magnetic_order": "none"}, "notes_on_the_results": {"notes": ["Part of Ga 4p lies far down, among the s bands, which pull its lower mark down to −11.3 eV, and can pull its centre too, which comes out at −4.44 eV, so neither is given as a value.", "Part of Al 3p lies far down, among the s bands, which pull its lower mark down to −11.4 eV, and can pull its centre too, which comes out at −4.66 eV, so neither is given as a value.", "At the conduction-band bottom the band is so light that few k-points lie near it, so the shares within 0.3 eV of it may be off by 10 points.", "The remaining notes are on the crystal's structure and ground state.", "At its size, the gap in r²SCAN is typically 20 to 40% too narrow, by our tests, and can be under half the real one."]}, "run_times": {"this_property": ["Our DFT code, r²SCAN single point with density of states (16 atoms, 4×4×4 k-mesh, 9×9×9 k-mesh for the density of states): 22 s on 16 vCPUs (AMD EPYC)."]}}